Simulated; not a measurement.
{"material": "amorphous Si₆₂Zr₂₁Ca₁₂Zn₅ oxide", "family": "silicate glasses and oxynitrides", "design": {"base": "Si", "second": "Zn", "second_percent": 5, "third": "Ca", "third_percent": 12, "fourth": "Zr", "fourth_percent": 21, "nitrogen": 0}, "nominal_atomic_percent": {"Ca": 4.24, "O": 64.66, "Si": 21.91, "Zn": 1.77, "Zr": 7.42}, "method": "The learned potential PET-MAD-S 1.6 cooled 6 melts of about 100 atoms (starting temperature 3500 to 4200 K) at 78 to 92 K/ps, with its pressure corrected to DFT's, to 45% of their starting temperature, and then to 300 K in a few ps. r²SCAN+rVV10 then relaxed each glass's atoms and volume at 0 K. Springs kept the hot anions from pairing. So fast a quench leaves more disorder than a real glass has, and the composition may really crystallise or unmix. VASP then calculated the cells in r²SCAN+rVV10 at one k-point, without spin. A cell counts as relaxed if no force is over 0.15 eV/Å. A learned potential proposes how the ions follow a strain or a field, and directions in which it slides are pinned. That can leave one cell's modulus a fifth too high. The moduli are Voigt's averages, an upper bound. Neighbours are counted within 1.32 times the cation's usual distance to its three nearest anions, and their means are over the cations. The mean bond length averages each kind of bond's median. The formation energy is from the elements' crystals and molecules, whose runs had their own cutoff and k-meshes, with no correction. The electrons' responses are plain r²SCAN's. The spectrum is of independent electrons on a finer mesh, with the empty bands raised by HSE06's shift. Tauc's line is fitted where α is 30,000 to 200,000 per cm, and no gap is given where it ends well below the cells' lowest transitions. The index is at 633 nm, from ε∞ in a finite field, with that spectrum's dispersion.", "check_against_measurements": {"summary": "Against measurements on dense films and bulk glasses of oxides and oxynitrides, this method's mean error, and its root-mean-square error in a change, were: density 1% low and 5% (45 cases); Young's modulus 18% low and 21% (29 cases); index 1% high and 3% (34 cases); dielectric constant κ 3% low and 37% (76 cases); Tauc gap 13% low and 23% (31 cases, and 1 with no value). Over amorphous materials of all sorts, they were 1% high and 2% for 50 bond lengths, and 1% high and 13% for 53 coordination numbers. No formation energy or thermal conductivity was compared.", "properties": {"density": {"bar": "met", "least_change_taken_as_resolved": "12%"}, "Young's modulus": {"bar": "missed, with an error in a change of 21% (23% among films), against a bar of 11% and 64% for predicting no change", "least_change_taken_as_resolved": "26%"}, "refractive index": {"bar": "missed, with an error in a change of 4.1% among films, against a bar of 3.5% and 19% for predicting no change", "least_change_taken_as_resolved": "7%"}, "dielectric constant κ": {"bar": "missed, with an error in a change of 37% (45% among films), against a bar of 15% and 90% for predicting no change", "least_change_taken_as_resolved": "45%"}, "Tauc gap": {"bar": "missed, with an error in a change of 23%, against a bar of 9% and 39% for predicting no change", "least_change_taken_as_resolved": "26%"}, "mean bond length": {"bar": "missed, with an error in a change of 2.7% among films, against a bar of 2% and 22% for predicting no change", "least_change_taken_as_resolved": "4%"}, "mean coordination number": {"bar": "missed, with an error in a change of 13% (15% among films), against a bar of 10% and 69% for predicting no change", "least_change_taken_as_resolved": "17%"}}}, "density_g_per_cm3": {"mean": 3.265, "standard_error": 0.044, "cells": 6}, "youngs_modulus_gpa": {"mean": 76.699, "standard_error": 3.572, "cells": 6}, "refractive_index": {"mean": 1.703, "standard_error": 0.008, "cells": 4}, "static_dielectric_constant": {"mean": 8.517, "standard_error": 0.186, "cells": 4}, "tauc_gap_ev": {"mean": 5.865, "standard_error": 0.077, "cells": 4}, "mean_coordination": {"mean": 4.662, "standard_error": 0.046, "cells": 6}, "mean_bond_length_angstrom": {"mean": 1.888, "standard_error": 0.007, "cells": 6}, "formation_energy_ev_per_atom": {"mean": -3.114, "standard_error": 0.007, "cells": 6}, "reuss_lower_bound_on_youngs_modulus_gpa": 55.667, "neighbours": {"Ca": {"O": {"number": 6.12, "median_distance_angstrom": 2.41}}, "O": {"Ca": {"number": 0.392, "median_distance_angstrom": 2.41}, "Si": {"number": 1.354, "median_distance_angstrom": 1.625}, "Zn": {"number": 0.126, "median_distance_angstrom": 1.992}, "Zr": {"number": 0.674, "median_distance_angstrom": 2.095}}, "Si": {"O": {"number": 4.0, "median_distance_angstrom": 1.625}}, "Zn": {"O": {"number": 4.455, "median_distance_angstrom": 1.992}}, "Zr": {"O": {"number": 5.844, "median_distance_angstrom": 2.095}}}, "spectrum": {"note": "Near and below the gap it includes the defect states that so fast a quench leaves.", "photon_energy_ev": [4.9, 5.4, 5.9, 6.4, 6.9, 7.4, 7.9, 8.4, 8.9], "epsilon_2": [0.0, 0.001, 0.036, 0.235, 0.786, 1.456, 1.85, 1.899, 1.987]}, "notes_on_the_results": {"remarks": ["HSE06's highest filled and lowest empty levels at Γ, which may be a defect's, lie 5.57, 5.63, 5.23, 5.76 eV apart in the cells. It puts the six levels on each side of the gap 1.23 eV further apart, on average, than r²SCAN does.", "Tauc's line is fitted to the cells' mean r²SCAN spectrum of independent electrons, raised by that much, where α is 30,000 to 200,000 cm⁻¹. α first reaches 10,000 cm⁻¹ at 6.05 eV and 100,000 cm⁻¹ at 6.80 eV.", "The cells' own indices are 1.691, 1.717, 1.685, 1.717, and those cells' mean density is 3.291 g/cm³."]}, "run_times": ["melt and quench on the learned potential PET-MAD-S 1.6 (with VASP's single points, to correct its pressure), 6 runs (99 to 102 atoms): 3,198 to 3,706 s each on 4 vCPUs (Intel Xeon).", "r²SCAN+rVV10 relaxation in VASP, 6 runs (99 to 102 atoms): 695 to 1,819 s each on 16 vCPUs (AMD EPYC, Intel Xeon).", "r²SCAN response to a field in VASP, 4 runs (99 to 102 atoms): 1,129 to 2,164 s each on 16 vCPUs (AMD EPYC, Intel Xeon).", "r²SCAN+rVV10 force constants in VASP, 4 runs (99 to 102 atoms): 987 to 1,347 s each on 16 vCPUs (AMD EPYC, Intel Xeon).", "r²SCAN+rVV10 elastic constants in VASP, 6 runs (99 to 102 atoms): 1,744 to 3,118 s each on 16 vCPUs (AMD EPYC, Intel Xeon).", "HSE06 levels in VASP, 4 runs (99 to 102 atoms): 153 to 242 s each on 16 vCPUs (AMD EPYC, Intel Xeon).", "r²SCAN optical spectrum in VASP, 4 runs (99 to 102 atoms): 467 to 782 s each on 16 vCPUs (AMD EPYC, Intel Xeon).", "r²SCAN response to a field in VASP (again, by damped steps, as the Born charges had missed their sum rule) (102 atoms): 2,904 s on 16 vCPUs (AMD EPYC)."]}